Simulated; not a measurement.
{"material": "amorphous In₆₂Si₂₃Ga₁₅ oxide", "family": "amorphous oxide semiconductors", "design": {"base": "In", "second": "Ga", "second_percent": 15, "third": "Si", "third_percent": 23, "fourth": null, "fourth_percent": 0}, "nominal_atomic_percent": {"Ga": 5.74, "In": 23.71, "O": 61.76, "Si": 8.8}, "method": "One cell of this glass, which learned potentials quenched from the melt and DFT then relaxed. One cell's values scatter about the glass's. Springs kept the hot anions from pairing. So fast a quench leaves more disorder than a real glass has, and the composition may really crystallise or unmix. VASP then calculated the cells in r²SCAN+rVV10 at one k-point, without spin. A cell counts as relaxed if no force is over 0.15 eV/Å. A learned potential proposes how the ions follow a strain or a field, and directions in which it slides are pinned. That can leave one cell's modulus a fifth too high. The moduli are Voigt's averages, an upper bound. Neighbours are counted within 1.32 times the cation's usual distance to its three nearest anions, and their means are over the cations. The mean bond length averages each kind of bond's median. The formation energy is from the elements' crystals and molecules, whose runs had their own cutoff and k-meshes, with no correction. The electrons' responses are plain r²SCAN's. ε∞ is from our DFT code, by perturbation theory on a 3×3×3 mesh, with the cells as VASP had relaxed them. The ions' part of κ is VASP's, with Born charges from a finite field at one k-point. The spectrum is VASP's, of independent electrons on a 3×3×3 mesh, with the empty bands raised by HSE06's shift. Tauc's line is fitted where α is 30,000 to 200,000 per cm, and no gap is given where it ends well below the cells' lowest transitions. The index is at 633 nm, from our DFT code's ε∞, with that spectrum's dispersion.", "check_against_measurements": {"summary": "Against measurements on dense films and bulk glasses of oxides and oxynitrides, this method's mean error, and its root-mean-square error in a change, were: density 1% low and 5% (45 cases); Young's modulus 18% low and 21% (29 cases); index 1% high and 3% (34 cases); dielectric constant κ 3% low and 37% (76 cases); Tauc gap 13% low and 23% (31 cases, and 1 with no value). Over amorphous materials of all sorts, they were 1% high and 2% for 50 bond lengths, and 1% high and 13% for 53 coordination numbers. No formation energy or thermal conductivity was compared. Those cases had ε∞ from VASP's finite field at one k-point, so the index and κ with our DFT code's ε∞ haven't been compared with measurements.", "properties": {"density": {"bar": "met", "least_change_taken_as_resolved": "12%"}, "Young's modulus": {"bar": "missed, with an error in a change of 21% (23% among films), against a bar of 11% and 64% for predicting no change", "least_change_taken_as_resolved": "26%"}, "refractive index": {"bar": "missed, with an error in a change of 4.1% among films, against a bar of 3.5% and 19% for predicting no change", "least_change_taken_as_resolved": "7%"}, "dielectric constant κ": {"bar": "missed, with an error in a change of 37% (45% among films), against a bar of 15% and 90% for predicting no change", "least_change_taken_as_resolved": "57%"}, "mean bond length": {"bar": "missed, with an error in a change of 2.7% among films, against a bar of 2% and 22% for predicting no change", "least_change_taken_as_resolved": "4%"}, "mean coordination number": {"bar": "missed, with an error in a change of 13% (15% among films), against a bar of 10% and 69% for predicting no change", "least_change_taken_as_resolved": "17%"}}}, "atoms_in_the_cell": {"Ga": 6, "In": 24, "O": 63, "Si": 9}, "density_g_per_cm3": 5.67, "youngs_modulus_gpa": 97.942, "mean_coordination": 4.949, "mean_bond_length_angstrom": 2.012, "formation_energy_ev_per_atom": -2.122, "static_dielectric_constant": 12.556, "refractive_index": 1.966, "bulk_modulus_gpa": 78.076, "shear_modulus_gpa": 37.935, "electronic_dielectric_constant": 3.725, "hse06_gap_between_levels_at_gamma_ev": 2.899, "failures": [], "structure_from_the_learned_potential": {"cubic_cell_side_angstrom": 10.944, "positions_angstrom": {"Ga": [[4.972, 10.677, 4.658], [1.632, 10.554, 3.956], [10.051, 5.531, 9.279], [1.755, 4.397, 7.432], [5.654, 0.914, 9.985], [6.8, 6.496, 1.643]], "In": [[4.038, 6.454, 9.408], [0.556, 1.04, 6.397], [9.73, 9.353, 7.29], [6.309, 9.727, 1.672], [1.332, 0.406, 9.623], [9.828, 5.81, 1.991], [7.11, 6.805, 7.772], [1.753, 5.866, 4.262], [0.554, 3.149, 3.956], [7.496, 8.528, 4.747], [6.457, 5.314, 4.451], [4.135, 2.756, 4.422], [9.286, 2.191, 8.73], [6.76, 2.266, 2.556], [1.634, 4.047, 10.826], [9.183, 0.411, 3.768], [4.191, 5.034, 1.778], [8.48, 0.293, 10.887], [4.317, 9.531, 8.445], [3.845, 8.046, 3.143], [7.305, 0.422, 7.188], [7.15, 3.993, 10.354], [8.883, 8.076, 10.44], [9.822, 5.913, 5.813]], "O": [[5.223, 1.197, 3.506], [5.566, 0.264, 8.235], [9.674, 9.588, 0.703], [2.7, 8.134, 9.342], [10.202, 2.08, 2.683], [7.959, 2.061, 4.385], [8.806, 0.087, 8.649], [8.266, 8.426, 8.525], [6.606, 10.436, 10.734], [4.542, 2.697, 8.046], [2.249, 2.692, 6.871], [0.112, 10.246, 2.941], [1.379, 7.763, 7.192], [3.501, 5.108, 7.764], [2.469, 3.915, 4.255], [3.238, 0.595, 1.569], [0.857, 5.3, 6.152], [10.043, 1.68, 0.039], [4.03, 10.681, 10.227], [1.24, 9.901, 5.722], [8.742, 9.296, 3.188], [5.996, 5.292, 0.487], [5.768, 9.154, 3.57], [5.374, 6.534, 2.891], [10.86, 4.033, 1.106], [2.437, 7.698, 4.812], [5.027, 2.16, 0.349], [4.164, 1.176, 5.869], [7.258, 1.982, 9.844], [2.992, 3.274, 1.687], [5.178, 4.144, 5.882], [9.105, 6.097, 0.001], [8.26, 3.325, 1.354], [7.991, 2.406, 7.005], [9.321, 7.961, 5.73], [3.345, 10.009, 3.861], [0.43, 9.612, 8.637], [7.228, 8.041, 0.852], [2.732, 6.348, 2.518], [10.729, 5.174, 3.794], [6.613, 10.286, 5.617], [4.129, 9.01, 1.267], [7.983, 6.041, 2.968], [7.753, 0.508, 2.037], [0.774, 4.571, 9.001], [1.679, 9.992, 0.2], [5.447, 7.726, 8.742], [9.552, 0.046, 5.895], [6.033, 4.903, 8.424], [2.373, 2.105, 10.486], [0.06, 7.216, 9.509], [3.731, 9.09, 6.541], [1.384, 1.32, 4.503], [6.6, 6.932, 5.749], [3.246, 5.293, 10.818], [8.251, 4.507, 5.338], [9.071, 3.975, 9.606], [2.776, 0.418, 8.007], [10.234, 2.799, 5.661], [9.041, 5.873, 7.752], [5.541, 3.874, 3.149], [0.238, 1.576, 8.329], [10.721, 7.644, 2.218]], "Si": [[1.169, 8.141, 8.786], [2.25, 8.653, 6.115], [4.883, 4.202, 7.482], [3.492, 1.663, 7.281], [8.606, 2.944, 5.59], [3.46, 2.003, 0.798], [10.102, 9.097, 2.241], [9.804, 2.755, 1.244], [3.219, 10.184, 0.614]]}}, "structure_relaxed_by_dft": {"cubic_cell_side_angstrom": 10.911, "positions_angstrom": {"Ga": [[4.992, 10.627, 4.656], [1.659, 10.538, 3.909], [10.025, 5.515, 9.235], [1.774, 4.384, 7.39], [5.612, 0.948, 9.958], [6.753, 6.496, 1.657]], "In": [[4.057, 6.419, 9.42], [0.616, 1.047, 6.365], [9.728, 9.331, 7.232], [6.256, 9.729, 1.644], [1.29, 0.421, 9.614], [9.756, 5.785, 1.98], [7.088, 6.798, 7.742], [1.707, 5.883, 4.223], [0.584, 3.143, 3.91], [7.497, 8.452, 4.678], [6.417, 5.274, 4.458], [4.085, 2.718, 4.419], [9.27, 2.193, 8.672], [6.701, 2.253, 2.512], [1.611, 4.029, 10.79], [9.156, 0.407, 3.748], [4.148, 4.999, 1.802], [8.442, 0.302, 10.83], [4.304, 9.494, 8.456], [3.844, 8.013, 3.149], [7.268, 0.41, 7.175], [7.163, 4.035, 10.325], [8.837, 8.057, 10.394], [9.784, 5.884, 5.78]], "O": [[5.185, 1.169, 3.472], [5.507, 0.289, 8.197], [9.644, 9.573, 0.67], [2.699, 8.085, 9.332], [10.188, 2.056, 2.668], [7.919, 2.046, 4.349], [8.785, 0.102, 8.617], [8.252, 8.416, 8.463], [6.565, 10.402, 10.658], [4.539, 2.688, 8.086], [2.3, 2.677, 6.831], [0.142, 10.215, 2.905], [1.36, 7.756, 7.18], [3.514, 5.106, 7.748], [2.478, 3.958, 4.264], [3.14, 0.564, 1.598], [0.85, 5.298, 6.13], [10.031, 1.674, 0.026], [3.992, 10.669, 10.218], [1.249, 9.89, 5.694], [8.743, 9.274, 3.163], [5.959, 5.285, 0.497], [5.772, 9.103, 3.543], [5.332, 6.494, 2.916], [10.824, 4.034, 1.112], [2.433, 7.678, 4.804], [4.995, 2.125, 0.441], [4.213, 1.153, 5.875], [7.212, 2.01, 9.828], [2.927, 3.241, 1.736], [5.184, 4.092, 5.888], [9.009, 6.066, 10.901], [8.243, 3.336, 1.36], [7.957, 2.395, 6.971], [9.314, 7.93, 5.685], [3.365, 9.96, 3.87], [0.426, 9.595, 8.62], [7.196, 8.042, 0.86], [2.692, 6.355, 2.476], [10.671, 5.153, 3.77], [6.64, 10.226, 5.593], [4.104, 8.973, 1.265], [7.946, 6.084, 3.007], [7.722, 0.51, 2.003], [0.788, 4.566, 8.961], [1.636, 9.922, 0.191], [5.45, 7.708, 8.753], [9.569, 0.06, 5.858], [6.035, 4.898, 8.424], [2.364, 2.094, 10.467], [0.038, 7.2, 9.494], [3.732, 9.053, 6.548], [1.48, 1.35, 4.468], [6.563, 6.91, 5.734], [3.25, 5.227, 10.792], [8.221, 4.489, 5.31], [9.079, 3.949, 9.587], [2.749, 0.408, 7.992], [10.214, 2.782, 5.619], [8.998, 5.841, 7.716], [5.496, 3.849, 3.148], [0.263, 1.614, 8.284], [10.686, 7.606, 2.16]], "Si": [[1.164, 8.122, 8.781], [2.249, 8.636, 6.104], [4.887, 4.183, 7.486], [3.528, 1.632, 7.287], [8.579, 2.923, 5.553], [3.411, 1.976, 0.846], [10.092, 9.074, 2.199], [9.779, 2.745, 1.236], [3.169, 10.131, 0.618]]}}, "run_times": ["r²SCAN response to a field in our DFT code, 4 runs (102 atoms): 26 to 28 s each on one H100."]}